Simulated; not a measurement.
{"formula": "CaLa2ThN4", "space_group": "I4/mmm", "property": "band gap", "method": {"name": "HSE06, without phonons or spin–orbit coupling, but for the values that name the coupling", "program": "dft", "known_error": "In our tests on 150 semiconductors to which it gave 1 to 4 eV, HSE06 missed the measured gap by 0.3 eV on average, and was up to about 1 eV too narrow in ionic ones."}, "notes": ["The change that spin–orbit coupling makes to the gap is from HSE06 made self-consistent with it.", "In our tests on 16 gaps under 4 eV, HSE06 with the coupling was 0.2 eV narrower than measured on average, and it can be 1 eV narrower in an ionic crystal.", "Coordinates of k are in the reciprocal axes of the conventional cell."], "values": {"band_gap_eV": 1.12, "gap_type": "indirect", "valence_top_at": "zone-boundary point k = (0, 0, 1)", "conduction_bottom_at": "Γ", "least_direct_gap_eV": 1.16, "least_direct_gap_at": "Γ", "band_gap_with_spin_orbit_eV": 0.79, "least_direct_gap_with_spin_orbit_eV": 0.87}, "structure": {"cell": {"a": 5.153, "c": 10.711}, "sites": [["Ca", "2a", 0, 0, 0], ["La", "4d", 0, 0.5, 0.25], ["Th", "2b", 0, 0, 0.5], ["N", "4c", 0, 0.5, 0], ["N", "4e", 0, 0, 0.2746]], "relaxed_in": "r²SCAN", "starting_structure": "a calculated one from the Alexandria database"}, "ground_state": {"method": "r²SCAN", "program": "dft", "energy_above_hull_meV_per_atom": 15, "band_gap_eV": 0.51, "band_gap_with_spin_orbit_eV": 0.22, "magnetic_order": "none"}, "run_times": {"this_property": ["HSE06 single point with band energies (8 atoms, 147 k-points, bands at 2 k-points): 15 s on 16 vCPUs (Intel Xeon).", "HSE06 single point (8 atoms, 32 k-points): 7 s on 16 vCPUs (Intel Xeon).", "HSE06+SOC single point (8 atoms, 32 k-points): 57 s on 16 vCPUs (Intel Xeon).", "Together these used 21 vCPU-minutes."]}}